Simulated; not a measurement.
{"formula": "BaCu5Au7", "space_group": "Imm2", "property": "optical response and colour of a metal", "method": {"name": "r²SCAN", "program": "dft", "known_error": "In our tests on 21 metals, its reflectance near 633 nm missed the measured one by 4 percentage points in the median, but by 19 to 28 in copper, TiN and AuAl₂, and in an earlier test by 38 in VN."}, "notes": ["The spectrum is that of independent particles, without local fields or spin–orbit coupling. The free electrons' damping isn't calculated, but taken as 0.1 eV. The transitions between bands are smeared by 0.1 eV, and their lifetimes, which would smooth peaks and dips, are left out.", "A reflectance is a flat surface's at normal incidence, and the colour is that of its mirror reflection in daylight. They and ε are means over polarisations. The film is free-standing and has that mean ε, and the sunlight is AM1.5G. The sphere is far smaller than the wavelength, and a value for a range is a mean over photon energy.", "r²SCAN puts the filled d bands of Cu and Au too high, so any transitions from them begin too low, in a true metal by some tenths of an eV.", "The lowest plasmon is taken as the first energy at which ε₁ rises through zero with an ε₂ under 2, or under 5 if that zero is sharp."], "structure": {"cell": {"a": 5.287, "b": 9.133, "c": 9.15}, "sites": [["Ba", "2a", 0, 0, 0], ["Cu", "2b", 0, 0.5, 0.259], ["Cu", "8e", 0.248, 0.255, 0.2481], ["Au", "2a", 0, 0, 0.3462], ["Au", "2a", 0, 0, 0.6596], ["Au", "2b", 0, 0.5, 0.7266], ["Au", "4d", 0, 0.2813, 0.4947], ["Au", "4d", 0, 0.3468, 0.0038]], "relaxed_in": "r²SCAN", "starting_structure": "a calculated one from the Alexandria database"}, "values": {"unscreened_plasma_energy_of_free_electrons_eV": 4.33, "least_unscreened_plasma_energy_over_polarisations_eV": 3.67, "polarisation_of_plasmon_and_onset": "along c", "lowest_plasmon_eV": null, "interband_onset_eV": null, "reflectance_percent": {"450 nm": 52, "550 nm": 60, "633 nm": 65, "650 nm": 66}, "permittivity_at_633_nm": {"ε1": -9.1, "ε2": 13}, "interband_ε2": {"0.5 eV": 117, "0.75 eV": 78, "1 eV": 50, "1.25 eV": 30, "1.5 eV": 20, "2 eV": 13, "3 eV": 8.6, "5 eV": 4.7}, "plasmonic_quality_−ε1/ε2_at_633_nm": 0.68, "colour_CIELAB": {"L*": 82, "a*": 1, "b*": 7, "C*": 7}, "sunlight_absorbed_by_an_opaque_piece_percent": 32, "daylight_through_a_10_nm_film_percent": 32, "width_of_hyperbolic_range_eV": 0.0, "absorption_of_a_small_sphere_in_water_um2_per_um3": {"400 to 700 nm": 24, "700 to 1350 nm": 3.7}, "mean_interband_ε2_from_800_to_2500_nm": 55}, "ground_state": {"method": "r²SCAN", "program": "dft", "energy_above_hull_meV_per_atom": 65, "magnetic_order": "none"}, "notes_on_the_results": {"notes": ["The free electrons' plasma energy is 4.33 eV (3.7 along a, 4.5 along b and 4.7 along c). The plasmon is given for light polarised along c, where the crystal conducts best. That polarisation's ε₁ first rises through zero at 6.70 eV, but with an ε₂ of 3.5 that is too damped to count as a plasmon. With such a loss a zero counts only if its width is under a fifth of its energy, and this one's width is more than that energy. That polarisation has no plasmon up to 21 eV.", "For light polarised along c, the ε₂ of the transitions between bands is already over 1 at 0.3 eV, the lowest energy that is looked at, so no onset is given.", "At 633 nm, depending on the polarisation, it reflects 61% along a, 67% along b and 67% along c, a contrast of 6 points.", "The absorption of a small sphere of it in water has no strong, clear peak between 0.5 and 5 eV, but rises to 98 μm² per μm³ by 5 eV. The sphere's plasmon needs ε₁ near −3.5 and a small ε₂.", "From 6.62 eV to 7.29 eV, ε₁ is negative for one polarisation and positive for another. But to count as hyperbolic it has to be larger in size than ε₂ in both, and no such range is 0.05 eV wide. Within that stretch it comes nearest at 7.04 eV, where ε is −0.25 + 3.1i along a, 0.32 + 3.3i along b and 0.09 + 3.4i along c."]}, "run_times": {"this_property": ["r²SCAN single point with independent-particle optics (13 atoms, 256 k-points, 128-point k-mesh for the optics, 191 bands, k·p interpolation between the k-points): 5.9 min on 4 vCPUs (Intel Xeon)."]}}